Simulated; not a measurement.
{"formula": "GdCu2ScO4", "space_group": "P-3m1", "property": "magnetic ground state among collinear orders", "method": {"name": "r²SCAN", "program": "dft", "known_error": "On compounds whose moments are Gd's in our tests, it told rightly whether a magnet has a net moment or is an antiferromagnet in 74 of 88, and gave a net moment to 14 of the 68 antiferromagnets. Its competing phases and elements may have used any of our builds. Put on one zero, their energies agreed within 0.13 meV per atom in nine of ten, but about one magnetic run in fifty ended in another state."}, "notes": ["The moments are spins alone, and a site's is that within a sphere whose radius is about 0.4 of its atom's shortest bond.", "r²SCAN binds monovalent Cu in oxides too weakly against divalent Cu and the metal, by about 0.1 eV for each Cu atom in our test against measurement. So it makes Cu₂O unstable against CuO and Cu, though the real one is stable.", "The gap in r²SCAN is typically 20 to 30% too narrow, by our tests.", "The nearest spins form triangles, whose three spins can't all be opposed. So a non-collinear order, which this search leaves out, may be lower."], "caution": "Some of these results are doubtful; see the notes after them.", "values": {"magnetic_order": "antiferromagnetic", "kind_of_order_is_decided_in_this_method": true, "net_moment_μB_per_formula_unit": 0.0, "site_moments_μB": {"Gd": [6.83, -6.83]}, "list_of_orders": [{"order": "the ground state's order (spins opposed in 2/3 of the Gd–Gd pairs at 3.42 Å, 2/3 at 5.92 Å and all at 11.37 Å)", "energy_meV_per_magnetic_atom": -6.3}, {"order": "spins opposed in 2/3 of the Gd–Gd pairs at 3.42 Å, 2/3 at 5.92 Å and none at 11.37 Å", "energy_meV_per_magnetic_atom": -6.3}, {"order": "spins opposed in 2/3 of the Gd–Gd pairs at 3.42 Å, 1/3 at 5.92 Å and none at 11.37 Å", "energy_meV_per_magnetic_atom": -6.3}, {"order": "spins opposed in 1/3 of the Gd–Gd pairs at 3.42 Å, 2/3 at 5.92 Å and none at 11.37 Å", "energy_meV_per_magnetic_atom": -3.2}, {"order": "parallel spins", "energy_meV_per_magnetic_atom": 0}]}, "structure": {"cell": {"a": 3.42, "c": 11.366}, "sites": [["Gd", "1a", 0, 0, 0], ["Cu", "2d", "1/3", "2/3", 0.2589], ["Sc", "1b", 0, 0, 0.5], ["O", "2d", "1/3", "2/3", 0.0994], ["O", "2d", "1/3", "2/3", 0.418]], "relaxed_in": "r²SCAN", "starting_structure": "a calculated one from the Open Quantum Materials Database"}, "ground_state": {"method": "r²SCAN", "program": "dft", "energy_above_hull_meV_per_atom": 85}, "notes_on_the_results": {"notes": ["By their coarse meshes of k-points, the list's energies can be several meV off.", "Spins are opposed in 2/3 of the Gd–Gd pairs at 3.42 Å. The spins form alternating (011) layers, 2.9 Å apart.", "This is the lowest state found from six collinear starts. The list's distances and energies, per Gd, are from rougher runs with fewer k-points, on the structure relaxed from parallel spins. With the full k-points, and relaxed only where that promised a gain, this state lies 6.3 meV per Gd below parallel spins. Relaxing this order promised next to no gain, so its structure is the one to which the parallel start relaxed. The list leaves out further states, from 0.0 up."]}}